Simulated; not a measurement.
{"formula": "NaBiIn2Br6", "space_group": "P2_1/c", "property": "Bader charges", "method": {"name": "r²SCAN+rVV10, with Bader's analysis of the density", "program": "our DFT code", "known_error": "In our tests on over 100 crystals, our DFT code's and VASP's mean charges of an element differed by 0.01 e in the median, and by about 0.3 e at most, in perchlorates, where our DFT code's match a calculation with all the electrons."}, "notes": ["A Bader charge is not an oxidation state: in a salt it's usually smaller, and in an alloy it also counts how the atoms share the space.", "Our own script averages the atoms' charges, and gives any maximum of the density on a bond between two like atoms of a non-metal or metalloid to those atoms.", "The values leave out spin–orbit coupling.", "The remaining notes are on the crystal's structure and ground state.", "Without spin–orbit coupling, the gap in r²SCAN+rVV10 of a compound of Pb, Bi or Po can be far wider than the real one, as it is in PbTe and Bi₂Te₃.", "With spin–orbit coupling a gap in r²SCAN+rVV10 is usually too narrow, so it needn't be nearer the real one than the gap without."], "structure": {"cell": {"a": 7.189, "b": 8.224, "c": 12.892, "beta": 122.35}, "sites": [["Na", "2a", 0, 0, 0], ["Bi", "2d", 0.5, 0, 0.5], ["In", "4e", 0.2054, 0.0974, 0.7488], ["Br", "4e", 0.1158, 0.1765, 0.4503], ["Br", "4e", 0.2835, 0.6908, 0.4452], ["Br", "4e", 0.3754, 0.0318, 0.2495]], "relaxed_in": "r²SCAN+rVV10", "starting_structure": "a calculated one from the Alexandria database"}, "values": {"mean_charges_e": {"Na": 0.88, "Bi": 1.53, "In": 0.75, "Br": -0.65}, "mean_basin_volumes_Å3": {"Na": 9.6, "Bi": 21.7, "In": 29.9, "Br": 38.5}}, "ground_state": {"method": "r²SCAN+rVV10", "program": "our DFT code", "energy_above_hull_meV_per_atom": 64, "magnetic_order": "none"}, "run_times": {"this_property": ["Our DFT code, r²SCAN+rVV10 single point with Bader charges (20 atoms, 72 k-points): 23 s on 16 vCPUs (Intel Xeon)."]}}